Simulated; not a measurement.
{"formula": "MgSe", "space_group": "P6_3/mmc", "property": "phonon spectrum", "method": {"name": "harmonic phonons by finite displacements in r²SCAN", "program": "The DFT code for the forces and phonopy 4.13 for the interpolation, with our own scripts for the force constants and sums", "known_error": "In our tests of r²SCAN on insulators without moments, the highest optical frequency at Γ, without any longitudinal shift, was typically 1.3% from the measured one (91 crystals) and the entropy at 298 K 1.2% (62), with nine in ten within about 6 and 4%, but one soft polar mode was 30% too low."}, "notes": ["The force constants are from frozen waves at 12 distinct wavevectors, on a superlattice that is at least 15 Å across.", "The LO–TO splitting is from Born charges and ε∞ found by perturbation theory with r²SCAN.", "The sums over the modes are given whether or not the crystal survives to each temperature, and leave out anharmonicity and thermal expansion.", "An instability between the calculated wavevectors could be missed, as could a weak one to a uniform strain.", "The Debye temperature is that of a Debye spectrum with the same mean frequency, and can lie far from the usual one, which rests on the sound waves.", "The dispersion's lines are in the reciprocal axes of the conventional cell, and run from Γ up to the wave that doubles the primitive cell. A point with * is interpolated, which is least sure for the lowest branches, and can make a real mode imaginary. At ζ = 0 the longitudinal modes have their shift for that direction.", "The remaining notes are on the crystal's structure and ground state.", "The gap in r²SCAN is typically 20 to 30% too narrow, by our tests."], "caution": "The crystal's structure or ground state is in some doubt; see the notes after the results.", "structure": {"cell": {"a": 3.846, "c": 6.416}, "sites": [["Mg", "2a", 0, 0, 0], ["Se", "2c", "1/3", "2/3", 0.25]], "relaxed_in": "r²SCAN", "starting_structure": "a calculated one from the Alexandria database"}, "values": {"has_imaginary_modes": false, "highest_frequency_cm-1": 374, "optical_frequencies_at_gamma_cm-1": [126, 126, 156, 156, 177, 190, 206, 206, 374], "frequencies_at_zone_boundary_cm-1": {"A": [70, 70, 70, 70, 133, 133, 192, 192, 192, 192, 343, 343], "M": [95, 111, 117, 121, 152, 174, 179, 180, 202, 203, 250, 329], "L": [112, 112, 117, 117, 164, 164, 188, 188, 228, 228, 256, 256]}, "dispersion_cm-1": {"(ζ, 0, 0)": {"ζ = 0": [0, 0, 0, 126, 126, 156, 156, 177, 190, 206, 321, 374], "ζ = 1/8*": [33, 35, 66, 128, 137, 149, 160, 184, 188, 204, 318, 354], "ζ = 1/4": [65, 65, 122, 128, 140, 155, 168, 183, 195, 202, 289, 332], "ζ = 3/8*": [87, 93, 121, 131, 156, 164, 176, 177, 201, 202, 258, 329], "ζ = 1/2": [95, 111, 117, 121, 152, 174, 179, 180, 202, 203, 250, 329]}, "(ζ, ζ, 0)": {"ζ = 0": [0, 0, 0, 126, 126, 156, 156, 177, 190, 206, 321, 374], "ζ = 1/6*": [74, 87, 130, 137, 141, 144, 171, 181, 197, 207, 300, 303], "ζ = 1/4": [106, 128, 129, 140, 156, 164, 172, 182, 198, 214, 269, 274], "ζ = 1/3*": [123, 123, 134, 166, 166, 166, 172, 191, 191, 228, 228, 264], "ζ = 1/2": [95, 111, 117, 121, 152, 174, 179, 180, 202, 203, 250, 329]}, "(0, 0, ζ)": {"ζ = 0": [0, 0, 0, 126, 126, 156, 156, 177, 206, 206, 316, 374], "ζ = 1/8*": [17, 17, 39, 118, 118, 162, 162, 174, 205, 205, 318, 372], "ζ = 1/4": [35, 35, 75, 104, 104, 166, 173, 173, 202, 202, 324, 365], "ζ = 3/8*": [52, 52, 87, 87, 107, 153, 183, 183, 198, 198, 332, 355], "ζ = 1/2": [70, 70, 70, 70, 133, 133, 192, 192, 192, 192, 343, 343]}}, "density_of_states": {"bin_width_cm-1": 20, "percent_of_modes": [0, 0, 1, 2, 6, 13, 13, 10, 9, 14, 13, 3, 5, 4, 3, 3, 1, 0, 0]}, "mean_frequency_cm-1": 174, "mean_frequency_by_element_cm-1": {"Mg": 209, "Se": 139}, "debye_temperature_of_the_mean_frequency_K": 334, "widest_gap_cm-1": 0, "zero_point_energy_meV_per_atom": 32.4, "vibrational_free_energy_meV_per_atom": {"50 K": 32, "100 K": 29, "200 K": 12, "298 K": -16, "600 K": -145, "1000 K": -376}, "vibrational_entropy_J_per_K_mol_atoms": {"50 K": 2.4, "100 K": 9.8, "200 K": 22.9, "298 K": 31.9, "600 K": 48.7, "1000 K": 61.3}, "isochoric_heat_capacity_J_per_K_mol_atoms": {"50 K": 6.1, "100 K": 15.3, "200 K": 21.7, "298 K": 23.4, "600 K": 24.5, "1000 K": 24.8}, "isochoric_specific_heat_at_298_K_J_per_g_K": 0.453, "mean_on_site_force_constant_N_per_m": {"Mg": 68, "Se": 99}, "rms_displacement_along_one_axis_at_298_K_Å": {"Mg": 0.105, "Se": 0.086}, "rms_displacement_along_one_axis_at_0_K_Å": {"Mg": 0.061, "Se": 0.042}, "rms_displacement_by_axis_at_298_K_Å": {"Mg": {"c": 0.095, "perpendicular to c": 0.109}, "Se": {"c": 0.088, "perpendicular to c": 0.084}}}, "measured": ["Measured on MgSe (rock salt, Fm-3m): heat capacity 47.98 J/(mol K) (298 K).", "Measured on MgSe (rock salt, Fm-3m): heat capacity 47.98 J/(mol K), or 23.99 J/(K·mol of atoms) (298 K).", "Measured on MgSe (phase not stated): standard entropy 62.8 J/(mol K) (298 K).", "Measured on MgSe (rock salt, Fm-3m): standard entropy 62.76 J/(mol K) (298 K)."], "ground_state": {"method": "r²SCAN", "program": "dft", "energy_above_hull_meV_per_atom": 24, "magnetic_order": "none"}, "notes_on_the_results": {"notes": ["The optical frequencies at Γ are without the shift of the longitudinal modes, which takes none above the highest.", "The zone's boundary is listed only where a wave doubles the cell. The softest mode there has 75% of its kinetic energy on Se and 25% on Mg, and moves the atoms mostly perpendicular to c.", "The spectrum has no gap wider than 6 cm⁻¹.", "The remaining notes are on the crystal's structure and ground state.", "The crystal lies 24 meV per atom above another structure of this formula, one from the Materials Project in space group P6_3mc.", "Another structure of this formula, a measured one (COD 9008673) in space group Fm-3m, lies 12 meV per atom below the crystal."]}, "run_times": {"this_property": ["r²SCAN single point, 11 runs: from 6 s (4 atoms, 384 k-points) to 29 s (8 atoms, 192 k-points) on 4 vCPUs (AMD EPYC), summing to 3.6 min.", "r²SCAN single point, 18 runs (16 atoms, 96 k-points): 13 to 18 s each on 16 vCPUs (AMD EPYC), summing to 4.6 min.", "r²SCAN DFPT permittivity and Born charges with their ground state (4 atoms, 144 k-points, 320-point k-mesh for the density and further k-points of its own for the field's response): 23 s on 4 vCPUs (AMD EPYC).", "phonopy, phonon spectrum and thermal properties from given force constants (4 atoms): 3 s on 4 vCPUs (AMD EPYC).", "phonopy, phonon density of states from given force constants (4 atoms): 3 s on 4 vCPUs (AMD EPYC).", "phonopy, phonon dispersion from given force constants (4 atoms): 2 s on 4 vCPUs (AMD EPYC).", "Together these used 90 vCPU-minutes."]}}